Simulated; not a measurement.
{"formula": "C4H14F2N2O10P2U2", "space_group": "P-1", "property": "Bader charges", "method": {"name": "r²SCAN+rVV10, with Bader's analysis of the density", "program": "our DFT code", "known_error": "In our tests on over 100 crystals, our DFT code's and VASP's mean charges of an element differed by 0.01 e in the median, and by about 0.3 e at most, in perchlorates, where our DFT code's match a calculation with all the electrons."}, "notes": ["Sites are numbered by element in the order of the structure's list, and are given only where an element's atoms differ by 0.05 e or more.", "A Bader charge is not an oxidation state: in a salt it's usually smaller, and in an alloy it also counts how the atoms share the space.", "Our own script averages the atoms' charges, and gives any maximum of the density on a bond between two like atoms of a non-metal or metalloid to those atoms.", "The values leave out spin–orbit coupling.", "The remaining notes are on the crystal's structure and ground state.", "Where empty 5f levels set the gap, that in r²SCAN+rVV10 can be far narrower than a hybrid functional's, and we haven't tested it against measurement.", "With spin–orbit coupling a gap in r²SCAN+rVV10 is usually too narrow, so it needn't be nearer the real one than the gap without."], "values": {"mean_charges_e": {"N": -1.12, "H": 0.13, "U": 3.14, "C": 0.27, "P": 3.67, "O": -1.27, "F": -0.77}, "charges_of_unlike_sites_e": {"H1": 0.12, "H2": 0.11, "H3": 0.09, "H4": 0.51, "H5": -0.57, "H6": 0.5, "H7": 0.12, "O1": -1.48, "O2": -0.94, "O3": -1.5, "O4": -1.49, "O5": -0.92}, "mean_basin_volumes_Å3": {"N": 10.6, "H": 5.3, "U": 14.3, "C": 7.9, "P": 3.6, "O": 16.7, "F": 13.4}}, "structure": {"cell": {"a": 6.563, "b": 6.883, "c": 9.009, "alpha": 102.76, "beta": 109.6, "gamma": 97.99}, "sites": [["N", "2i", 0.1791, 0.4077, 0.4887], ["H", "2i", 0.0664, 0.8024, 0.7272], ["H", "2i", 0.11, 0.7979, 0.5437], ["H", "2i", 0.1488, 0.4582, 0.7174], ["H", "2i", 0.2376, 0.4851, 0.4184], ["H", "2i", 0.2718, 0.3609, -0.0226], ["H", "2i", 0.2776, 0.3048, 0.5106], ["H", "2i", 0.3728, 0.6327, 0.7127], ["U", "2i", 0.3159, 0.882, 0.2558], ["C", "2i", 0.0578, 0.703, 0.6123], ["C", "2i", 0.1996, 0.551, 0.6466], ["P", "2i", 0.1807, 0.3303, 0.0927], ["O", "2i", 0.0728, 0.7191, 0.9901], ["O", "2i", 0.0797, 0.889, 0.3123], ["O", "2i", 0.2668, 0.5274, 0.2367], ["O", "2i", 0.2651, 0.1567, 0.1547], ["O", "2i", 0.4394, 0.1262, 0.7879], ["F", "2i", 0.5014, 0.1797, 0.4847]], "relaxed_in": "r²SCAN+rVV10", "starting_structure": "a measured one from the Crystallography Open Database"}, "ground_state": {"method": "r²SCAN+rVV10", "program": "our DFT code", "energy_above_hull_meV_per_atom": 126, "magnetic_order": "none"}, "run_times": {"this_property": ["Our DFT code, r²SCAN+rVV10 single point with Bader charges (36 atoms, 120 k-points): 32 s on 16 vCPUs (AMD EPYC)."]}}